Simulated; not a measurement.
{"formula": "RuRhZnSb", "space_group": "F-43m", "property": "Mössbauer parameters", "of": {"nucleus": "121Sb"}, "method": {"name": "r²SCAN", "program": "dft", "known_error": "In our tests its isomer shifts missed 16 measured ones by 0.5 mm/s on average, and its quadrupole couplings missed 83 measured ones of various elements, three of them Sb's, by 10% in the median."}, "notes": ["The parameters are for atoms at rest. Velocities are for the γ ray of 37.13 keV.", "The isomer shift is against InSb, from the density at the nucleus by a straight line that is fitted to the measured shifts of 16 sites. In our tests that line put InSb itself at +0.47 mm/s, and not at zero. How well it ranks similar crystals hasn't been tested.", "The values leave out spin–orbit coupling."], "values": {"sites": {"Sb": {"isomer_shift_mm_per_s": 2.74, "quadrupole_coupling_mm_per_s": 0}}}, "structure": {"cell": {"a": 6.21}, "sites": [["Ru", "4a", 0, 0, 0], ["Rh", "4b", 0.5, 0.5, 0.5], ["Zn", "4c", 0.25, 0.25, 0.25], ["Sb", "4d", 0.75, 0.75, 0.75]], "relaxed_in": "r²SCAN", "starting_structure": "a calculated one from the Alexandria database"}, "ground_state": {"method": "r²SCAN", "program": "dft", "energy_above_hull_meV_per_atom": 99, "magnetic_order": "none"}, "notes_on_the_results": {"notes": ["By Löwdin's projections, Sb's valence shell holds 1.50 s and 3.38 p electrons. These counts move charge from anions to cations, so they compare only between sites with like neighbours, and to about 0.03 electron. In a few test crystals an s electron was worth about −19 mm/s of shift, and a p electron +1."]}, "run_times": {"this_property": ["r²SCAN single point with electric field gradients, 2 runs (4 atoms): 14 s (19×19×19 k-mesh) and 26 s (26×26×26 k-mesh) on 4 vCPUs (AMD EPYC).", "r²SCAN single point (4 atoms, 15×15×15 k-mesh): 10 s on 4 vCPUs (AMD EPYC).", "Together these used 3.3 vCPU-minutes."]}}